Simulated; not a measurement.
{"formula": "Na2Ni(SeO4)2·2H2O", "space_group": "P-1", "property": "band gap and magnetic moments under pressure", "method": {"name": "r²SCAN+U (U = 2.4 eV on Ni), from cells of slightly less and more volume with the shape and atoms relaxed, at 0 K", "program": "dft", "known_error": "In our tests of r²SCAN on nine mostly stiff crystals without moments, the gap's dE/d ln V was on average 1.0 eV from the measured one and its dE/dP 7 meV per GPa, though a soft crystal's error per GPa can be many times that, and those tests say nothing of a magnet's slopes."}, "notes": ["The remaining notes are on the crystal's structure and ground state.", "In our tests on oxides of divalent Mn or Ni, the gap in r²SCAN with a U was mostly too narrow, by up to 1.8 eV.", "r²SCAN+U can choose the wrong magnetic order, or give one to a crystal that really has none."], "caution": "Some of these results are doubtful; see the notes after them.", "structure": {"cell": {"a": 5.49, "b": 5.918, "c": 7.148, "alpha": 108.65, "beta": 98.62, "gamma": 107.43}, "sites": [["Na", "2i", 0.3408, 0.7164, 0.2499], ["Ni", "1a", 0, 0, 0], ["H", "2i", 0.0835, 0.1523, 0.7053], ["H", "2i", 0.1385, 0.1245, 0.3886], ["Se", "2i", 0.3313, 0.669, 0.761], ["O", "2i", 0.0704, 0.9602, 0.2699], ["O", "2i", 0.0819, 0.6661, 0.8685], ["O", "2i", 0.2849, 0.367, 0.6285], ["O", "2i", 0.3504, 0.834, 0.617], ["O", "2i", 0.3956, 0.226, 0.0494]], "relaxed_in": "r²SCAN+U (U = 2.4 eV on Ni)", "starting_structure": "a measured one from the Crystallography Open Database"}, "values": {"gap_slope_with_pressure_meV_per_GPa": null, "gap_slope_with_log_volume_eV": null, "least_direct_gap_slope_with_log_volume_eV": null, "log_moment_slope_with_log_volume": -0.02, "hydrostatic_bulk_modulus_GPa": 48.6}, "ground_state": {"method": "r²SCAN+U", "program": "dft", "energy_above_hull_meV_per_atom": 0, "band_gap_eV": 4.1, "magnetic_order": "antiferromagnetic"}, "notes_on_the_results": {"notes": ["With 2% less and more volume (steps of 0.02 in ln V), and the shape and atoms relaxed, in the same magnetic order, the pressure changes by +1.03 and −0.92 GPa, which is a bulk modulus of 48.6 GPa. Each 1% of volume changes a by 0.28%, b by 0.29% and c by 0.48%, and the angles too.", "The r²SCAN+U gap changes by −13 meV when squeezed and by −12 meV when stretched. Those make no single slope. The squeezed side alone gives a dE/d ln V of 0.63 eV and the stretched side −0.62, and neither counts as a result.", "The least direct gap changes by +6 meV when squeezed and by −15 meV when stretched. Those make no single slope. The squeezed side alone gives a dE/d ln V of −0.28 eV and the stretched side −0.75, and neither counts as a result.", "The integral of the spin density's size, which is 0.11 μB per atom, changes by +0.03% when squeezed and by −0.03% when stretched, so d ln m/d ln V is −0.02."]}, "run_times": {"this_property": ["r²SCAN+U relaxation in a fixed cell, 9 runs (38 atoms, 112 k-points, spin-polarised): from 62 s (2 steps) to 3.3 min (6 steps) on 16 vCPUs (AMD EPYC), summing to 19 min.", "r²SCAN+U single point with band energies, 3 runs (38 atoms, 112 k-points, bands at 77 k-points, spin-polarised): 58 to 71 s each on 16 vCPUs (AMD EPYC), summing to 3.2 min.", "Together these used 5.9 vCPU-hours."]}}